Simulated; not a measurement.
{"material": "amorphous Sc₁O₁.₀₉N₀.₂₇ on GaAs", "family": "amorphous insulators on silicon, germanium and other cubic channels", "design": {"channel": "GaAs", "host": "Sc", "guest": null, "share": 0.1, "nitrogen": 0.2}, "what": "one periodic stack of amorphous Sc₁O₁.₀₉N₀.₂₇ and GaAs(001), with two interfaces", "formula": "Ga48Sc58As40N18O72", "method": "A stack is periodic, with two abrupt interfaces on GaAs(001), and has no native oxide, interlayer, hydrogen or fixed charge. Both of the channel's faces end in Ga. The insulator has just enough extra anions to take the electrons of the faces' cut bonds. The insulator was melted and quenched between the faces by the learned potential PET-MAD, with every mass set to 25 u, under restraints that keep the channel whole, its back bonds free of anions, the anions apart and the film unpolarised. Then r²SCAN relaxed it for up to about eight steps at one k-point, with the channel's inner planes held, and lined up the two sides by the potentials at their atoms. The insulator's edges are medians over 6 cells of the glass alone, which PET-MAD quenched and r²SCAN relaxed. They are from PBE0 with 1/ε∞ of exact exchange, in one snapshot of PET-MAD's zero-point and 300 K vibrations. The channel's edges are HSE06's at r²SCAN's lattice, with the valence edge raised as spin–orbit coupling raises r²SCAN's. The code is our DFT code, but for the channel's lattice and spin–orbit shift and the glass's ε∞, which are VASP's.", "check_against_measurements": {"summary": "This method failed its check, against internal photoemission from one group on 12 channels and photoemission from seven groups on silicon. Between channels, a change in the insulator's conduction edge over the channel's valence edge was 0.68 eV off (root mean square), where 0.5 was allowed and predicting no change gives 0.70. A change of insulator was 0.69 eV off for electrons, against 0.64, and 0.87 for holes, against 0.92. Without silica, both were about twice as far off as predicting no change. Against internal photoemission, the conduction edges of insulators other than silica lay 0.5 eV too low on silicon, on average, and 0.5 eV too high on germanium. Barriers for holes were 0.7 eV too high on average, and Al₂O₃'s and HfO₂'s on silicon 0.9 to 2.3 eV too high. Nine of the alloy channels weren't compared, SiGe among them. The channel's gap, which the barrier for electrons subtracts, is unchecked, as are the density, the permittivity and the bonds.", "properties": {}}, "caveats": ["The potential feels no long-range field, and it sets where the ions near the interface end up, and so the interface's dipole. Melting eight pairs again in r²SCAN moved their mean barriers by up to 0.7 eV, and the standard errors leave that out.", "A stack has a gap if r²SCAN gives it over 0.3 eV at its one k-point. The others are averaged in, and the mean is unsound if they are the majority.", "By our own rule, a cell is partly crystallised if its cations' strongest Bragg peak is over half a perfect crystal's. Glassy ones have 0.15 to 0.4 of it, and some lie between.", "The hybrid's gaps of these glasses can miss those of real films by about 2 eV either way. Silica's is 9.9 eV against a measured 8.9 (Afanas'ev and Stesmans, 2000)."], "this_stack": {"electron_barrier_ev": 1.887, "hole_barrier_ev": 1.141, "r2scan_gap_at_one_k_point_ev": 1.523}, "mean_of_all_stacks": {"electron_barrier_ev": 1.56, "hole_barrier_ev": 1.468, "percent_with_a_gap": 100.0}, "partly_crystallised": false, "strongest_bragg_peak_of_the_cations": 0.323, "mean_atom_of_the_channel_faces": {"bonds_to_insulator_anions": 1.688, "bonds_to_insulator_cations": 0.188, "bonds_along_the_face": 0.0, "share_with_under_four_bonds": 0.438}, "largest_force_left_ev_angstrom": 0.107, "quench_ps": 14.1, "structure_from_learned_potential": {"lattice_angstrom": [[11.336, 0.0, 0.0], [0.0, 11.336, 0.0], [0.0, 0.0, 32.329]], "sites_fractional": [["Ga", 0.0202, 0.0098, 0.4408], ["Ga", 0.197, 0.2796, 0.4592], ["Ga", 0.0097, 0.5344, 0.4383], ["Ga", 0.2222, 0.7323, 0.4458], ["Ga", 0.5106, 0.0286, 0.4224], ["Ga", 0.7255, 0.2343, 0.4443], ["Ga", 0.5205, 0.5249, 0.4506], ["Ga", 0.7254, 0.7313, 0.4424], ["As", 0.1237, 0.3852, 0.3991], ["As", 0.3527, 0.14, 0.3939], ["As", 0.1302, 0.8748, 0.3963], ["As", 0.375, 0.6274, 0.4019], ["As", 0.6238, 0.3821, 0.4005], ["As", 0.8763, 0.1271, 0.4008], ["As", 0.6349, 0.8777, 0.3936], ["As", 0.8672, 0.6336, 0.3952], ["Ga", 0.0009, 0.2517, 0.3533], ["Ga", 0.2551, 0.0019, 0.3492], ["Ga", 0.9987, 0.753, 0.351], ["Ga", 0.2568, 0.5045, 0.3532], ["Ga", 0.498, 0.2534, 0.3527], ["Ga", 0.7572, 0.0031, 0.3507], ["Ga", 0.4987, 0.7508, 0.3529], ["Ga", 0.7485, 0.4981, 0.3522], ["As", 0.125, 0.125, 0.3068], ["As", 0.375, 0.375, 0.3068], ["As", 0.125, 0.625, 0.3068], ["As", 0.375, 0.875, 0.3068], ["As", 0.625, 0.125, 0.3068], ["As", 0.875, 0.375, 0.3068], ["As", 0.625, 0.625, 0.3068], ["As", 0.875, 0.875, 0.3068], ["Ga", 0.0, 0.0, 0.263], ["Ga", 0.25, 0.25, 0.263], ["Ga", 0.0, 0.5, 0.263], ["Ga", 0.25, 0.75, 0.263], ["Ga", 0.5, 0.0, 0.263], ["Ga", 0.75, 0.25, 0.263], ["Ga", 0.5, 0.5, 0.263], ["Ga", 0.75, 0.75, 0.263], ["As", 0.125, 0.375, 0.2192], ["As", 0.375, 0.125, 0.2192], ["As", 0.125, 0.875, 0.2192], ["As", 0.375, 0.625, 0.2192], ["As", 0.625, 0.375, 0.2192], ["As", 0.875, 0.125, 0.2192], ["As", 0.625, 0.875, 0.2192], ["As", 0.875, 0.625, 0.2192], ["Ga", 0.0, 0.25, 0.1753], ["Ga", 0.25, 0.0, 0.1753], ["Ga", 0.0, 0.75, 0.1753], ["Ga", 0.25, 0.5, 0.1753], ["Ga", 0.5, 0.25, 0.1753], ["Ga", 0.75, 0.0, 0.1753], ["Ga", 0.5, 0.75, 0.1753], ["Ga", 0.75, 0.5, 0.1753], ["As", 0.125, 0.125, 0.1315], ["As", 0.375, 0.375, 0.1315], ["As", 0.125, 0.625, 0.1315], ["As", 0.375, 0.875, 0.1315], ["As", 0.625, 0.125, 0.1315], ["As", 0.875, 0.375, 0.1315], ["As", 0.625, 0.625, 0.1315], ["As", 0.875, 0.875, 0.1315], ["Ga", 0.0072, 0.9958, 0.0882], ["Ga", 0.2539, 0.2498, 0.087], ["Ga", 0.9985, 0.5119, 0.0854], ["Ga", 0.2408, 0.7542, 0.0863], ["Ga", 0.4994, 0.0016, 0.0888], ["Ga", 0.7485, 0.2515, 0.0896], ["Ga", 0.4986, 0.5024, 0.0886], ["Ga", 0.7506, 0.7496, 0.0863], ["As", 0.1406, 0.385, 0.0406], ["As", 0.3825, 0.1281, 0.0405], ["As", 0.1164, 0.8788, 0.0366], ["As", 0.3822, 0.641, 0.0454], ["As", 0.6279, 0.3794, 0.0449], ["As", 0.8759, 0.1199, 0.0481], ["As", 0.6226, 0.881, 0.0456], ["As", 0.8864, 0.6476, 0.0382], ["Ga", 0.9753, 0.2763, 0.0149], ["Ga", 0.2925, 0.9614, 0.0042], ["Ga", 0.9543, 0.8238, 0.9809], ["Ga", 0.2994, 0.4935, 0.002], ["Ga", 0.559, 0.207, 0.0056], ["Ga", 0.7423, 0.0085, 0.002], ["Ga", 0.4896, 0.7804, 0.9973], ["Ga", 0.7789, 0.4934, 0.0054], ["Sc", 0.7686, 0.1865, 0.6525], ["O", 0.245, 0.7177, 0.6779], ["O", 0.0233, 0.7814, 0.9334], ["Sc", 0.4829, 0.7088, 0.8369], ["Sc", 0.5413, 0.5817, 0.7583], ["Sc", 0.1777, 0.0955, 0.6376], ["O", 0.6702, 0.124, 0.8708], ["Sc", 0.419, 0.1586, 0.7946], ["Sc", 0.7511, 0.3133, 0.9389], ["O", 0.0401, 0.7631, 0.5422], ["Sc", 0.4915, 0.0795, 0.6863], ["Sc", 0.7611, 0.4299, 0.7], ["O", 0.9118, 0.4585, 0.7286], ["N", 0.6793, 0.7708, 0.7325], ["Sc", 0.4564, 0.516, 0.6691], ["O", 0.3986, 0.346, 0.5687], ["Sc", 0.0428, 0.5914, 0.5309], ["O", 0.041, 0.6895, 0.6353], ["Sc", 0.8394, 0.1935, 0.8468], ["O", 0.8084, 0.7383, 0.8705], ["Sc", 0.2171, 0.9962, 0.7339], ["O", 0.0738, 0.2776, 0.4967], ["Sc", 0.1129, 0.1427, 0.5394], ["Sc", 0.6756, 0.9166, 0.5956], ["N", 0.5719, 0.8597, 0.5438], ["Sc", 0.3742, 0.5137, 0.547], ["Sc", 0.9929, 0.1444, 0.7113], ["O", 0.5058, 0.2838, 0.8312], ["O", 0.5933, 0.4661, 0.6263], ["N", 0.3703, 0.5031, 0.7332], ["O", 0.5935, 0.3653, 0.9061], ["Sc", 0.6674, 0.6869, 0.6773], ["Sc", 0.462, 0.7793, 0.5011], ["O", 0.3686, 0.8281, 0.8602], ["O", 0.4361, 0.7294, 0.7712], ["Sc", 0.4254, 0.0157, 0.5825], ["O", 0.944, 0.2006, 0.5609], ["O", 0.3967, 0.9355, 0.7136], ["Sc", 0.7701, 0.4716, 0.6052], ["Sc", 0.7665, 0.0417, 0.9183], ["O", 0.4527, 0.5347, 0.8203], ["Sc", 0.2117, 0.6521, 0.6178], ["O", 0.4056, 0.0903, 0.8968], ["Sc", 0.9508, 0.832, 0.8819], ["O", 0.3546, 0.5442, 0.615], ["O", 0.0418, 0.676, 0.7221], ["Sc", 0.6884, 0.6979, 0.5325], ["N", 0.8214, 0.9113, 0.9621], ["N", 0.821, 0.5819, 0.6576], ["Sc", 0.6048, 0.012, 0.5069], ["O", 0.7095, 0.3067, 0.586], ["O", 0.0927, 0.997, 0.5881], ["O", 0.1993, 0.5496, 0.5572], ["O", 0.4563, 0.9483, 0.4718], ["Sc", 0.5247, 0.2095, 0.8855], ["N", 0.0725, 0.9994, 0.4947], ["Sc", 0.1859, 0.8642, 0.5534], ["Sc", 0.6839, 0.7495, 0.9133], ["O", 0.855, 0.2022, 0.9107], ["Sc", 0.5472, 0.5255, 0.9368], ["O", 0.9413, 0.4995, 0.4883], ["Sc", 0.6052, 0.4393, 0.8418], ["Sc", 0.4461, 0.2598, 0.5144], ["O", 0.7729, 0.0675, 0.6079], ["Sc", 0.3315, 0.304, 0.7196], ["O", 0.1114, 0.4396, 0.6444], ["O", 0.6104, 0.5311, 0.7044], ["O", 0.2055, 0.8298, 0.7632], ["O", 0.6322, 0.0029, 0.7167], ["Sc", 0.5429, 0.3045, 0.6094], ["O", 0.9929, 0.1727, 0.8139], ["O", 0.8132, 0.1291, 0.7083], ["O", 0.9197, 0.6028, 0.8035], ["O", 0.8718, 0.3621, 0.9857], ["O", 0.4454, 0.436, 0.4927], ["O", 0.1802, 0.9437, 0.6713], ["Sc", 0.926, 0.3472, 0.5176], ["O", 0.9935, 0.1406, 0.6482], ["O", 0.6733, 0.7481, 0.6143], ["O", 0.8608, 0.9852, 0.8665], ["O", 0.7775, 0.0183, 0.5184], ["O", 0.4926, 0.6417, 0.5467], ["O", 0.8768, 0.8362, 0.7795], ["Sc", 0.7627, 0.1697, 0.5519], ["N", 0.5457, 0.1295, 0.551], ["N", 0.6679, 0.1461, 0.9687], ["N", 0.1762, 0.186, 0.7185], ["O", 0.8061, 0.7793, 0.4909], ["Sc", 0.4889, 0.7355, 0.601], ["N", 0.3057, 0.8001, 0.5966], ["O", 0.4829, 0.6989, 0.6632], ["O", 0.7166, 0.4951, 0.9536], ["O", 0.5152, 0.9208, 0.6264], ["Sc", 0.2387, 0.8909, 0.8204], ["O", 0.2858, 0.0121, 0.5427], ["Sc", 0.308, 0.4782, 0.7932], ["O", 0.597, 0.1346, 0.4572], ["O", 0.382, 0.3447, 0.6587], ["Sc", 0.6721, 0.976, 0.8347], ["O", 0.5788, 0.6918, 0.9619], ["Sc", 0.8037, 0.9127, 0.7214], ["Sc", 0.1508, 0.1937, 0.7856], ["Sc", 0.9533, 0.9892, 0.7993], ["Sc", 0.9904, 0.5463, 0.6816], ["O", 0.2798, 0.8074, 0.4945], ["Sc", 0.2839, 0.0094, 0.4814], ["Sc", 0.5427, 0.876, 0.7539], ["O", 0.5455, 0.0301, 0.796], ["Sc", 0.039, 0.7118, 0.7832], ["Sc", 0.7678, 0.709, 0.8032], ["N", 0.2945, 0.1906, 0.4917], ["N", 0.0206, 0.9912, 0.7397], ["Sc", 0.8697, 0.7188, 0.6164], ["Sc", 0.9318, 0.9871, 0.6182], ["O", 0.7776, 0.3546, 0.8392], ["N", 0.8876, 0.868, 0.6647], ["O", 0.1923, 0.6074, 0.7892], ["N", 0.5989, 0.6616, 0.4727], ["Sc", 0.9127, 0.891, 0.5204], ["O", 0.5974, 0.2007, 0.6558], ["O", 0.802, 0.6094, 0.566], ["Sc", 0.002, 0.3137, 0.6129], ["O", 0.1179, 0.6268, 0.4683], ["Sc", 0.2806, 0.6796, 0.7388], ["O", 0.1662, 0.239, 0.5957], ["O", 0.3924, 0.4659, 0.9597], ["N", 0.3875, 0.8829, 0.9688], ["O", 0.2828, 0.3069, 0.7867], ["N", 0.4665, 0.1931, 0.7348], ["O", 0.851, 0.345, 0.6503], ["O", 0.6169, 0.8117, 0.8172], ["Sc", 0.344, 0.8596, 0.6597], ["O", 0.6169, 0.9076, 0.8997], ["O", 0.7809, 0.0732, 0.795], ["O", 0.7754, 0.2726, 0.497], ["O", 0.3541, 0.0797, 0.6355], ["Sc", 0.6714, 0.1577, 0.7515], ["Sc", 0.058, 0.8143, 0.6846], ["Sc", 0.8304, 0.4497, 0.7885], ["N", 0.2577, 0.0542, 0.7965], ["Sc", 0.2629, 0.3813, 0.6163], ["O", 0.8518, 0.8676, 0.5779], ["O", 0.7241, 0.3262, 0.7491], ["N", 0.6813, 0.5473, 0.7965], ["Sc", 0.4358, 0.9289, 0.9085], ["O", 0.9545, 0.4379, 0.5714], ["O", 0.0654, 0.8556, 0.8333], ["O", 0.5761, 0.6205, 0.8839]]}, "structure_after_r2scan": {"lattice_angstrom": [[11.336, 0.0, 0.0], [0.0, 11.336, 0.0], [0.0, 0.0, 32.329]], "sites_fractional": [["Ga", 0.0071, 0.0029, 0.4381], ["Ga", 0.1875, 0.2677, 0.4576], ["Ga", 0.9992, 0.5269, 0.4369], ["Ga", 0.2081, 0.7254, 0.4431], ["Ga", 0.4953, 0.0234, 0.421], ["Ga", 0.7095, 0.2227, 0.4415], ["Ga", 0.5094, 0.5134, 0.4503], ["Ga", 0.7135, 0.7228, 0.44], ["As", 0.1163, 0.38, 0.3984], ["As", 0.3481, 0.1416, 0.3908], ["As", 0.1255, 0.8744, 0.394], ["As", 0.369, 0.6239, 0.4014], ["As", 0.6168, 0.3781, 0.3992], ["As", 0.8662, 0.1226, 0.3987], ["As", 0.6266, 0.8756, 0.393], ["As", 0.86, 0.6294, 0.3936], ["Ga", 0.9967, 0.2477, 0.353], ["Ga", 0.2519, 0.9999, 0.3484], ["Ga", 0.9944, 0.7489, 0.3507], ["Ga", 0.2524, 0.5001, 0.3535], ["Ga", 0.4963, 0.2509, 0.3516], ["Ga", 0.7521, 0.9982, 0.3501], ["Ga", 0.4937, 0.7467, 0.3528], ["Ga", 0.7444, 0.4938, 0.3516], ["As", 0.125, 0.125, 0.3068], ["As", 0.375, 0.375, 0.3068], ["As", 0.125, 0.625, 0.3068], ["As", 0.375, 0.875, 0.3068], ["As", 0.625, 0.125, 0.3068], ["As", 0.875, 0.375, 0.3068], ["As", 0.625, 0.625, 0.3068], ["As", 0.875, 0.875, 0.3068], ["Ga", 0.0, 0.0, 0.263], ["Ga", 0.25, 0.25, 0.263], ["Ga", 0.0, 0.5, 0.263], ["Ga", 0.25, 0.75, 0.263], ["Ga", 0.5, 0.0, 0.263], ["Ga", 0.75, 0.25, 0.263], ["Ga", 0.5, 0.5, 0.263], ["Ga", 0.75, 0.75, 0.263], ["As", 0.125, 0.375, 0.2192], ["As", 0.375, 0.125, 0.2192], ["As", 0.125, 0.875, 0.2192], ["As", 0.375, 0.625, 0.2192], ["As", 0.625, 0.375, 0.2192], ["As", 0.875, 0.125, 0.2192], ["As", 0.625, 0.875, 0.2192], ["As", 0.875, 0.625, 0.2192], ["Ga", 0.0, 0.25, 0.1753], ["Ga", 0.25, 0.0, 0.1753], ["Ga", 0.0, 0.75, 0.1753], ["Ga", 0.25, 0.5, 0.1753], ["Ga", 0.5, 0.25, 0.1753], ["Ga", 0.75, 0.0, 0.1753], ["Ga", 0.5, 0.75, 0.1753], ["Ga", 0.75, 0.5, 0.1753], ["As", 0.125, 0.125, 0.1315], ["As", 0.375, 0.375, 0.1315], ["As", 0.125, 0.625, 0.1315], ["As", 0.375, 0.875, 0.1315], ["As", 0.625, 0.125, 0.1315], ["As", 0.875, 0.375, 0.1315], ["As", 0.625, 0.625, 0.1315], ["As", 0.875, 0.875, 0.1315], ["Ga", 0.0085, 0.9945, 0.0884], ["Ga", 0.2548, 0.247, 0.0869], ["Ga", 0.9977, 0.5112, 0.0846], ["Ga", 0.2453, 0.7502, 0.0859], ["Ga", 0.5031, 0.9958, 0.0872], ["Ga", 0.7487, 0.2517, 0.0901], ["Ga", 0.5006, 0.5004, 0.0879], ["Ga", 0.753, 0.7466, 0.0845], ["As", 0.1392, 0.3811, 0.0412], ["As", 0.3819, 0.1231, 0.0399], ["As", 0.1186, 0.8749, 0.0379], ["As", 0.3869, 0.6378, 0.0434], ["As", 0.629, 0.3748, 0.0445], ["As", 0.8744, 0.1191, 0.0494], ["As", 0.6253, 0.8749, 0.0419], ["As", 0.8876, 0.6422, 0.0356], ["Ga", 0.9749, 0.2719, 0.0144], ["Ga", 0.2951, 0.9531, 0.0039], ["Ga", 0.9654, 0.8339, 0.9799], ["Ga", 0.302, 0.4823, 0.0037], ["Ga", 0.5563, 0.2041, 0.0047], ["Ga", 0.7462, 0.0133, 0.001], ["Ga", 0.494, 0.77, 0.9913], ["Ga", 0.7802, 0.4833, 0.0026], ["Sc", 0.7455, 0.1569, 0.6561], ["O", 0.2275, 0.6843, 0.6732], ["O", 0.0487, 0.7991, 0.9348], ["Sc", 0.4688, 0.6745, 0.8326], ["Sc", 0.5, 0.5476, 0.7545], ["Sc", 0.1555, 0.0689, 0.634], ["O", 0.6596, 0.0974, 0.8651], ["Sc", 0.4024, 0.1255, 0.7941], ["Sc", 0.7454, 0.295, 0.9372], ["O", 0.016, 0.7519, 0.541], ["Sc", 0.4671, 0.0645, 0.6805], ["Sc", 0.7233, 0.4128, 0.6882], ["O", 0.8764, 0.4345, 0.7191], ["N", 0.6602, 0.7562, 0.7286], ["Sc", 0.4305, 0.4961, 0.6634], ["O", 0.3744, 0.3263, 0.5646], ["Sc", 0.997, 0.5769, 0.5339], ["O", 0.0172, 0.6677, 0.6332], ["Sc", 0.8206, 0.1672, 0.8409], ["O", 0.8295, 0.7019, 0.8895], ["Sc", 0.204, 0.9673, 0.731], ["O", 0.063, 0.2582, 0.494], ["Sc", 0.0954, 0.1233, 0.5377], ["Sc", 0.6521, 0.904, 0.5928], ["N", 0.5519, 0.8427, 0.5403], ["Sc", 0.3376, 0.4942, 0.5429], ["Sc", 0.9776, 0.1119, 0.7114], ["O", 0.4919, 0.2527, 0.8287], ["O", 0.5741, 0.4426, 0.6256], ["N", 0.3336, 0.4769, 0.7319], ["O", 0.588, 0.3386, 0.904], ["Sc", 0.6416, 0.6705, 0.672], ["Sc", 0.4471, 0.7598, 0.4965], ["O", 0.3617, 0.7966, 0.8576], ["O", 0.4295, 0.709, 0.771], ["Sc", 0.4024, 0.0028, 0.5797], ["O", 0.9241, 0.1807, 0.5574], ["O", 0.3765, 0.9165, 0.7077], ["Sc", 0.7512, 0.4545, 0.5969], ["Sc", 0.7576, 0.0194, 0.9148], ["O", 0.4238, 0.5029, 0.8173], ["Sc", 0.1847, 0.6296, 0.6133], ["O", 0.399, 0.0605, 0.888], ["Sc", 0.9524, 0.8154, 0.8851], ["O", 0.3265, 0.5175, 0.6101], ["O", 0.0338, 0.649, 0.7202], ["Sc", 0.6874, 0.6984, 0.5302], ["N", 0.8403, 0.9289, 0.9632], ["N", 0.7946, 0.5632, 0.6516], ["Sc", 0.5851, 0.9974, 0.5042], ["O", 0.6724, 0.3115, 0.5695], ["O", 0.0679, 0.9777, 0.5842], ["O", 0.1635, 0.5358, 0.5544], ["O", 0.44, 0.934, 0.4674], ["Sc", 0.5177, 0.1835, 0.8831], ["N", 0.0557, 0.9832, 0.4916], ["Sc", 0.1666, 0.8434, 0.5499], ["Sc", 0.6658, 0.7185, 0.8972], ["O", 0.8394, 0.1853, 0.904], ["Sc", 0.54, 0.5004, 0.9347], ["O", 0.9287, 0.4831, 0.4856], ["Sc", 0.5837, 0.4139, 0.8384], ["Sc", 0.4342, 0.2451, 0.5102], ["O", 0.7505, 0.0564, 0.6056], ["Sc", 0.3103, 0.278, 0.7194], ["O", 0.0833, 0.4135, 0.6413], ["O", 0.5792, 0.5194, 0.7], ["O", 0.1957, 0.8011, 0.7584], ["O", 0.6096, 0.9871, 0.7092], ["Sc", 0.5245, 0.286, 0.6027], ["O", 0.9724, 0.1392, 0.8052], ["O", 0.7994, 0.0927, 0.7096], ["O", 0.8798, 0.5733, 0.793], ["O", 0.8729, 0.3518, 0.9828], ["O", 0.4251, 0.4208, 0.4886], ["O", 0.1627, 0.9171, 0.6674], ["Sc", 0.9135, 0.3269, 0.5135], ["O", 0.9727, 0.1195, 0.6474], ["O", 0.6522, 0.728, 0.6071], ["O", 0.8501, 0.9564, 0.8628], ["O", 0.7562, 0.0067, 0.5158], ["O", 0.4477, 0.6275, 0.5404], ["O", 0.8579, 0.808, 0.776], ["Sc", 0.7411, 0.1586, 0.5491], ["N", 0.5268, 0.1127, 0.549], ["N", 0.6628, 0.1391, 0.9675], ["N", 0.158, 0.1559, 0.7194], ["O", 0.7977, 0.7719, 0.4872], ["Sc", 0.4668, 0.7209, 0.5932], ["N", 0.2828, 0.7802, 0.5935], ["O", 0.4612, 0.6809, 0.6558], ["O", 0.7053, 0.4745, 0.9531], ["O", 0.4922, 0.9044, 0.6227], ["Sc", 0.2276, 0.8517, 0.8165], ["O", 0.2621, 0.9976, 0.5407], ["Sc", 0.2762, 0.4499, 0.7931], ["O", 0.5772, 0.1307, 0.4565], ["O", 0.3553, 0.3247, 0.6584], ["Sc", 0.6581, 0.945, 0.8322], ["O", 0.5617, 0.679, 0.9512], ["Sc", 0.7882, 0.8988, 0.7183], ["Sc", 0.138, 0.1622, 0.7853], ["Sc", 0.9372, 0.9544, 0.7973], ["Sc", 0.9665, 0.5255, 0.6773], ["O", 0.2645, 0.7968, 0.492], ["Sc", 0.2673, 0.9911, 0.4797], ["Sc", 0.5133, 0.86, 0.745], ["O", 0.5269, 0.9868, 0.7921], ["Sc", 0.0073, 0.6813, 0.7828], ["Sc", 0.7329, 0.6813, 0.7848], ["N", 0.2857, 0.1721, 0.4871], ["N", 0.0008, 0.9484, 0.7332], ["Sc", 0.8509, 0.7058, 0.6141], ["Sc", 0.9081, 0.972, 0.6142], ["O", 0.7528, 0.3214, 0.8275], ["N", 0.8645, 0.8506, 0.6604], ["O", 0.1589, 0.5789, 0.7901], ["N", 0.5925, 0.6488, 0.4718], ["Sc", 0.8992, 0.8844, 0.5181], ["O", 0.5762, 0.1821, 0.6498], ["O", 0.8052, 0.6003, 0.5599], ["Sc", 0.9761, 0.289, 0.6106], ["O", 0.1031, 0.6227, 0.4642], ["Sc", 0.2284, 0.6405, 0.7337], ["O", 0.1416, 0.2155, 0.593], ["O", 0.394, 0.4363, 0.9632], ["N", 0.3872, 0.8763, 0.9674], ["O", 0.2677, 0.2763, 0.787], ["N", 0.4457, 0.1649, 0.7338], ["O", 0.8121, 0.3164, 0.6405], ["O", 0.6298, 0.7628, 0.8301], ["Sc", 0.3259, 0.8252, 0.6563], ["O", 0.6124, 0.8934, 0.8988], ["O", 0.7616, 0.0393, 0.791], ["O", 0.7659, 0.2549, 0.4927], ["O", 0.3318, 0.0725, 0.6312], ["Sc", 0.6484, 0.1303, 0.7488], ["Sc", 0.0329, 0.8009, 0.6848], ["Sc", 0.7939, 0.4186, 0.7774], ["N", 0.2411, 0.0193, 0.7947], ["Sc", 0.2401, 0.3541, 0.6147], ["O", 0.824, 0.8529, 0.5737], ["O", 0.6948, 0.2957, 0.7351], ["N", 0.646, 0.5166, 0.7893], ["Sc", 0.4294, 0.9032, 0.9049], ["O", 0.9278, 0.4151, 0.5687], ["O", 0.0504, 0.8234, 0.8296], ["O", 0.5622, 0.5731, 0.8776]]}, "definitions": "The barrier for holes is the channel's valence edge less the insulator's, and that for electrons is the insulator's conduction edge less the channel's. By our own rule, the glass's valence edge passes over one filled level for every 20 anions, which in oxides usually puts it 0.2 to 0.7 eV under the highest, and with nitrogen can put it further. Its conduction edge passes over up to as many empty levels that are spread over fewer than ten atoms.", "run_times": ["r²SCAN and HSE06 on the channel's crystal in our DFT code (8 atoms): 46 s on 16 vCPUs (Intel Xeon).", "melt, quench and vibrations of the glass with PET-MAD, 6 runs (111 atoms): 2,150 to 3,052 s each on 4 vCPUs (AMD EPYC).", "r²SCAN relaxation of the glass in our DFT code, 6 runs (111 atoms): 110 to 564 s each on 16 vCPUs (AMD EPYC).", "levels of the glass in our DFT code, once with HSE06 and twice with dielectric-dependent PBE0, 6 runs (111 atoms): 247 to 531 s each on 16 vCPUs (AMD EPYC).", "melt and quench of the insulator on the channel with PET-MAD, 10 runs (236 atoms): 673 to 1,455 s each on 16 vCPUs (AMD EPYC, Intel Xeon).", "r²SCAN relaxation of the stack in our DFT code, 10 runs (236 atoms): 193 to 364 s each on 16 vCPUs (AMD EPYC)."]}